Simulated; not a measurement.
{"formula": "Gd0.25Y1.75WO6", "space_group": "P2_12_12_1", "property": "random alloy", "of": {"alloy": "(Gd1-xYx)2WO6", "x": 0.875}, "method": {"name": "r²SCAN on a special quasirandom cell of 72 atoms, at 0 K and without the entropy of mixing; the gap is HSE06's without spin–orbit coupling, from that cell's highest filled level to its lowest empty one", "program": "The DFT code, and icet 4.0 for the arrangement", "known_error": "In our tests on 35 oxides of early transition metals to which it gave over 4 eV, HSE06's gap was always wider than the measured one, mostly an edge of absorption, by 1.0 eV on average."}, "notes": ["The gap is that of one small arrangement, whose outermost levels may lie on a few atoms, so it can differ in a larger cell.", "In our tests two codes' mixing energies differed by up to 1.3 meV per atom, which here would be 0.05 eV in the interaction parameter.", "r²SCAN can choose the wrong magnetic order for an end member, or give one to a crystal that really has none.", "The cell holds only 2 Gd atoms, so it is a rough stand-in for a random alloy.", "The distances are means over each shared site's 7 nearest atoms.", "Gd could take 2 kinds of site, and which it prefers wasn't sought."], "values": {"band_gap_eV": 4.98, "mixing_energy_meV_per_atom": 0.4, "interaction_parameter_eV_per_shared_site": 0.018, "formation_energy_eV_per_atom": -3.296, "net_spin_moment_μB_per_atom": 0.0, "mean_sizes_of_spin_moments_in_atomic_spheres_μB": {"Gd": 6.85}, "density_g_per_cm3": 6.71, "volume_Å3_per_atom": 13.05, "volume_above_vegards_law_percent": 0.0, "mean_nearest_neighbour_distances_Å": {"Gd–O": 2.36, "Y–O": 2.33}}, "structure": {"cell": {"a": 5.229, "b": 9.062, "c": 9.918}, "sites": [[{"Gd": 0.125, "Y": 0.875}, "4a", 0.02, 0.1031, 0.4656], [{"Gd": 0.125, "Y": 0.875}, "4a", 0.0366, 0.2195, 0.8718], ["W", "4a", 0.0395, 0.4951, 0.3472], ["O", "4a", 0.0819, 0.8443, 0.0304], ["O", "4a", 0.1746, 0.9525, 0.296], ["O", "4a", 0.1835, 0.6373, 0.8195], ["O", "4a", 0.1928, 0.639, 0.2366], ["O", "4a", 0.23, 0.1128, 0.0678], ["O", "4a", 0.2478, 0.5898, 0.4934]], "relaxed_in": "r²SCAN", "starting_structure": "one between the relaxed Gd2WO6 and Y2WO6, both begun in the structure of Gd2WO6, which is a calculated one from the Materials Project"}, "ground_state": {"method": "r²SCAN", "program": "dft", "energy_above_hull_meV_per_atom": 15}, "notes_on_the_results": {"notes": ["Among measured and predicted phases the hull is of Y2WO6 (P2/c) and Gd2WO6 (P2/c), and lies 15 meV per atom below the end members in this structure, from which the mixing energy is taken.", "The cell's spins were started in the antiferromagnetic order that was found for Gd2WO6. No other start was tried, so a lower state may exist, and a real alloy's spins may be disordered. The mixing energy is taken from each end member's own lowest state, which for Y2WO6 has no moments.", "The structure is the supercell's average, in Gd2WO6's symmetry, and the atoms lie up to 0.04 Å from its sites. A learned potential took the relaxation's first steps, and DFT finished it.", "The formation energy is relative to hcp Y (ferromagnetic in r²SCAN, unlike the real metal; the moments lower that metal by about 40 meV per Y atom), ferromagnetic hcp Gd, bcc W and O₂ molecules."]}, "run_times": {"this_property": ["The learned potential PET-OMat, first guess at the structure, which DFT may not use (36 atoms): 9 s on 4 vCPUs (AMD EPYC).", "r²SCAN single point, 51 runs (spin-polarised): from 15 s (36 atoms, 24 k-points) to 2.4 min (36 atoms, 90 k-points) on 16 vCPUs, summing to 25 min.", "r²SCAN relaxation (36 atoms, 24 k-points, spin-polarised, 7 steps): 44 s on 16 vCPUs (AMD EPYC).", "r²SCAN single point with band energies, 4 runs (36 atoms, spin-polarised): from 22 s (16 k-points, bands at 18 k-points) to 3.2 min (90 k-points, bands at 47 k-points) on 16 vCPUs, summing to 8.1 min.", "r²SCAN+SOC single point with band energies (36 atoms, 16 k-points, bands at 18 k-points): 13 min on 16 vCPUs (AMD EPYC).", "The learned potential PET-MAD, first guess at the structure, which DFT may not use (36 atoms): 14 s on 4 vCPUs (AMD EPYC).", "r²SCAN single point, 3 runs: from 16 s (36 atoms, 24 k-points, spin-polarised) to 3.9 min (72 atoms, 4×4×4 k-mesh, spin-polarised) on 16 vCPUs (AMD EPYC), summing to 4.5 min.", "r²SCAN relaxation, 2 runs (6 steps): 18 s (36 atoms, 24 k-points) and 2.5 min (72 atoms, 18 k-points, spin-polarised) on 16 vCPUs (AMD EPYC).", "r²SCAN single point with band energies, 4 runs: from 22 s (36 atoms, 24 k-points, bands at 24 k-points) to 5.6 min (72 atoms, 4×4×4 k-mesh, bands at 36 k-points, spin-polarised) on 16 vCPUs (AMD EPYC), summing to 12 min.", "The learned potential PET-OMat, relaxations of the shaken end members, with the choice of their supercell (72 atoms): 45 s on 4 vCPUs (AMD EPYC).", "icet and the learned potential PET-OMat, search for a special quasirandom structure, and its relaxation to start DFT from (72 atoms): 48 s on 4 vCPUs (AMD EPYC).", "HSE06 single point with band energies (72 atoms, 8 k-points, bands at 2 k-points, spin-polarised): 2.7 min on 32 vCPUs (AMD EPYC).", "Together these used 19 vCPU-hours.", "Of these, the runs added for a random alloy's supercell (methods run: a learned potential, r²SCAN, HSE06) used 16 vCPU-hours.", "A calculation may also rest on runs that weren't added for it.", "Its runs, timed or not, include those on its pure end members."]}}